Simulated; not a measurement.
{"property": "adsorption energy", "adsorbate": "pyrrole", "adsorbate_name": "pyrrole", "adsorbate_formula": "C4H5N", "surface": "amorphous SiO₂ with 4.1 OH per nm²", "series": ["Adsorption of aromatic rings on amorphous SiO₂ with 4.1 OH per nm², changing the ring", "Adsorption of pyrrole on hydroxylated amorphous oxides, changing the oxide", "Adsorption of pyrrole on hydroxylated SiO₂, changing its form and face", "Adsorption of pyrrole on the metals, nitrides and oxides that meet in selective deposition, changing the surface", "Adsorption of pyrrole on amorphous SiO₂, changing how the surface is ended"], "definition": "The energy of the slab with one adsorbate, less those of the relaxed clean slab and the free adsorbate, so that a negative one means binding. It has no zero-point, thermal or spin–orbit term.", "method": "Plane-wave PAW DFT, with a dipole correction and Gaussian smearing of 0.01 eV, extrapolated to none. r²SCAN+rVV10 relaxed the slabs at a cutoff of 570 eV with the Γ point. rev-vdW-DF2, RPBE-D3, HSE06-D3 and ωB97M-V are self-consistent single points on those structures, at 510 eV (570 for ωB97M-V). D3 is the dftd3 library's, with zero damping for RPBE and Becke–Johnson damping for HSE06. The free adsorbate is in a box, at Γ, relaxed from a conformer that the learned potential OrbMol chose. The DFT code's cutoffs are the middle of a smooth edge, and its single points have its search for lower electronic states. The slab's runs have no spin, and that with the adsorbate was tested for a magnetic state.", "slab": "The slab was cut from a glass that the learned potential PET-MAD-S 1.6 quenched from the melt, and that r²SCAN+rVV10 relaxed to zero stress. Its lower part is held, and the cut bonds there are capped with H or OH. That potential chose which silanols to condense, and annealed the top, and r²SCAN+rVV10 then chose among several forms. Its cell has 60 O, 29 Si and 12 H, and one adsorbate on one side, which is 0.69 per nm².", "search": "The learned potential PET-MAD with D3 and another learned potential proposed poses from 240 starts and 52 further moves. DFT took a few steps in 11 trials, and went on to relax 5. The search was for the whole molecule, and didn't look for its reactions, whose products may lie much lower. One of DFT's starts was a structure from a separate study on the same slab. Starts were put in contact, so a barrier may lie between the gas and a structure here.", "known_errors": "Against 14 measured energies of small molecules on hydroxylated silica, r²SCAN+rVV10 failed our check. It missed them by 0.51 eV on average (95% of their mean), mostly binding too strongly, and changes between like cases by 0.30 eV (326%). The other methods' errors in the energies were 83% in rev-vdW-DF2, 78% in RPBE-D3, 101% in HSE06-D3 and 93% in ωB97M-V. All but one of those cases set a powder against the best site of a small patch of glass, which has deep hollows and strained Si. They leave out additions across a Si–O bond, by a rule made after the first results. On quartz, the one crystal, r²SCAN+rVV10's error was 5%. In 76 adsorptions of molecules on silicon and, less often, its oxide and nitride, mostly weak ones, the mean differences from our values corrected to CCSD(T) were 8% (0.05 eV) for r²SCAN+rVV10, 10% for rev-vdW-DF2, 12% for ωB97M-V, 15% for RPBE-D3 and 17% for HSE06-D3. In 70 random cases, two searches that were at least as thorough as this one differed by over 0.05 eV in five (by up to 1.2 eV, or about 50%), and in a sixth only one of them found a minimum with the molecule whole. So a lower structure is missed in a few per cent or more. In 25 cases, 1.3 to 2 times the area moved the energy by 0.02 eV on average (1%), and 0.19 at most. In 27 cases on nine crystalline faces, a slab half as thick again moved it by 0.01 eV on average (1%) and 0.08 at most, but on rutile TiO₂(110) the thickness moved it by up to 0.3 eV (12%). ", "notes": ["This is one patch of 1.5 nm² of one glass, whose sites differ from each other and from other patches'. It has strained small rings, and hollows about 5 Å deep.", "Relaxed again without the adsorbate, the slab ended 0.02 eV below its first form in r²SCAN+rVV10, and the energies count from that lower one.", "The energies here count from a higher, metastable form."], "adsorption_energy_eV": {"r²SCAN+rVV10": -0.9, "rev-vdW-DF2": -0.86, "RPBE-D3": -0.89, "HSE06-D3": -0.96, "ωB97M-V": -0.89}, "agreement": "The 5 functionals agree on the sign. They span 0.10 eV, or 11% of r²SCAN+rVV10's value.", "log10_of_the_desorption_rate_per_s": {"about": "Only an estimate, which takes the binding energy for the barrier. Its prefactor of 1e16 per second is assumed, and could be off by two or three powers of ten. Each 0.1 eV of error in the energy is about another, and r²SCAN+rVV10 mostly binds too strongly, so the true rate is probably higher, and may lie outside the range. A reaction may come first.", "150 °C": {"r²SCAN+rVV10": 5, "range_over_the_functionals": [5, 6]}, "300 °C": {"r²SCAN+rVV10": 8, "range_over_the_functionals": [8, 8]}}, "in_r²SCAN+rVV10": {"geometry": {"about": "A bond here is a distance within 0.4 Å of the sum of two covalent radii, or 0.3 Å with H.", "binding": "No atom of it is within bonding distance of the surface. It donates 1 hydrogen bond.", "hydrogen_bonds_ang": [{"adsorbate N–H···O": 1.99}], "height_of_its_lowest_C_over_the_outermost_O_ang": -1.4, "its_most_changed_bonds_free_and_adsorbed_ang": {"N–H": [[1.003, 1.013]]}, "largest_move_in_the_slab_but_for_H_ang": {"O": 0.19}, "shortest_distance_to_its_periodic_images_ang": 8.71}, "parts_of_the_energy_eV": {"straining_the_slab": 0.09, "straining_the_adsorbate": 0.01, "joining_the_two_in_those_shapes": -1.0}, "rVV10's_term_within_the_whole_eV": -0.3, "bader_charges_e": {"net_on_the_adsorbate's_atoms": 0.06, "at_its_closest_bonds_before_and_after": {"adsorbate H (which had bonds to 1 N)": [0.42, 0.48], "surface O (which had bonds to 1 H and 1 Si)": [-1.47, -1.48]}}, "dipole_of_the_free_adsorbate_debye": 1.89, "shift_of_the_vacuum_level_on_adsorption_eV": 0.12, "other_relaxed_structures": [{"binding": "No atom of it is within bonding distance of the surface, and it has no ordinary hydrogen bond.", "energy_from_the_same_zero_eV": -0.75}], "structure": {"about": "In Å, from the slab's nearest atom, with z along the outward normal.", "cell_ang": [[12.048, 0.0, 0.0], [-0.184, 12.041, 0.0], [0.0, 0.0, 32.0]], "adsorbate": ["C -3.07 -3.85 -0.23", "C -2.90 -3.94 1.18", "C -2.29 -2.77 1.59", "N -2.09 -1.99 0.48", "C -2.55 -2.64 -0.63", "H -3.52 -4.59 -0.87", "H -3.22 -4.74 1.82", "H -2.00 -2.42 2.57", "H -1.59 -1.11 0.46", "H -2.47 -2.19 -1.61"], "nearest_atoms_of_the_slab": ["O 0.00 0.00 0.00", "H -0.80 -4.30 1.06", "H -0.04 0.95 -0.21", "O -2.99 -0.31 -3.78", "O -5.17 -5.42 -3.14", "Si 1.15 -0.94 -0.65", "H 0.77 -3.00 0.42", "O 0.12 -4.49 0.77", "O 1.38 -2.26 0.24", "O -5.42 -2.76 -2.73", "O -0.87 -6.62 -0.45", "O -5.16 -0.14 -1.66", "O 0.02 -4.56 -1.86", "O 0.81 -1.31 -2.21", "O -4.18 -7.76 -2.10", "O -0.72 0.65 -2.87", "Si -5.82 -4.02 -3.70", "Si 0.25 -5.47 -0.52", "Si -5.95 -1.21 -2.61", "Si -2.16 1.06 -3.45", "Si -5.12 -7.06 -3.22"]}}, "orbital_levels_from_the_vacuum_eV": {"about": "A thin slab's edges differ from a thick crystal's, and may be those of either face. An empty level within 1.2 eV of the vacuum is left out.", "r²SCAN+rVV10": {"free_adsorbate": {"highest_filled": -5.29}, "clean_slab_on_the_mesh": {"highest_filled": -7.92, "lowest_empty": -1.73}, "with_the_adsorbate_on_the_mesh": {"highest_filled": -5.83, "lowest_empty": -1.83, "shares_of_those_on_the_adsorbate": [0.94, 0.03]}}, "HSE06": {"free_adsorbate": {"highest_filled": -5.79}, "clean_slab_on_the_mesh": {"highest_filled": -8.86, "lowest_empty": -1.55}, "with_the_adsorbate_on_the_mesh": {"highest_filled": -6.28, "lowest_empty": -1.61, "shares_of_those_on_the_adsorbate": [0.94, 0.03]}}}, "runs_below": "They are those on the slab with its adsorbate, and any that ran out of memory. The references' had like inputs, and are left out with their warnings. The first steps were stopped after six on purpose, which the DFT code can call a failure.", "run_times": ["relaxations with a learned potential, and not DFT (111 atoms): 44 s on one shared H100.", "search for poses with the learned potential PET-MAD-S 1.6.0 and D3 (111 atoms): 2,098 s on 16 vCPUs (AMD EPYC).", "r²SCAN+rVV10 first steps from several poses in the DFT code, 3 runs (111 atoms): 213 to 399 s each on 8 vCPUs (AMD EPYC).", "r²SCAN+rVV10 relaxation, 5 runs (111 atoms): 52 to 350 s each on 8 vCPUs (AMD EPYC).", "r²SCAN+rVV10 single point (111 atoms): 241 s on 8 vCPUs (Intel Xeon).", "run in the DFT code that needed more memory, 2 runs: 80 to 313 s each on 8 vCPUs (AMD EPYC).", "r²SCAN+rVV10 single point (111 atoms): 94 s on 16 vCPUs (Intel Xeon).", "rev-vdW-DF2 and RPBE single points (111 atoms): 123 s on 8 vCPUs (Intel Xeon).", "HSE06 single point (111 atoms): 349 s on 8 vCPUs (Intel Xeon).", "ωB97M-V single point (111 atoms): 416 s on 16 vCPUs (AMD EPYC)."]}